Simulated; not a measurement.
{"formula": "Na2PbZnF8", "space_group": "Cmmm", "property": "relaxed structure and formation energy", "method": {"name": "r²SCAN", "program": "dft", "known_error": "On oxides and halides in our tests, it missed measured formation enthalpies by 0.07 eV per atom and volumes by 1% on average. Its competing phases and elements may have used any of our builds. Put on one zero, their energies agreed within 0.13 meV per atom in nine of ten, but about one magnetic run in fifty ended in another state."}, "notes": ["A learned potential took the relaxation's first steps, and DFT finished it. No distortion of lower symmetry was looked for, except any that an order of spins or orbitals brings, so the crystal may be unstable against one.", "The values with spin–orbit coupling rest on a further run, with no atom moved. All the others leave it out. In our tests on four compounds of Pb, formation energies lay 0.12 eV per atom below measured enthalpies on average without the coupling, and 0.03 below with it.", "The hull is built from a list of measured and predicted phases of these elements, in the same method. Most of those were relaxed by a learned potential and then loosely by DFT, which in a few left the potential's cell as it was.", "Without spin–orbit coupling, which lowers free atoms of Tl, Pb, Bi and Po, the cohesive energy is too high.", "A label such as F1 counts that element's sites, in the structure's order.", "The formation energy is relative to bcc Na, fcc Pb, hcp Zn and F₂ molecules.", "Our list of phases has no other structure of this formula, so none was compared.", "The gap of a halide in r²SCAN is typically 25 to 35% too narrow, by our tests."], "structure": {"cell": {"a": 6.877, "b": 7.287, "c": 6.754}, "sites": [["Na", "4k", 0, 0, 0.2683], ["Pb", "2b", 0.5, 0, 0], ["Zn", "2c", 0.5, 0, 0.5], ["F", "4g", 0.2016, 0, 0], ["F", "4h", 0.2304, 0, 0.5], ["F", "8n", 0, 0.315, 0.2373]], "relaxed_in": "r²SCAN", "before_relaxation": {"source": "a calculated one from the Alexandria database", "space_group": "Cmmm", "cell": {"a": 6.979, "b": 7.489, "c": 6.892}, "sites": [["Na", "4k", 0, 0, 0.2682], ["Pb", "2b", 0.5, 0, 0], ["Zn", "2c", 0.5, 0, 0.5], ["F", "4g", 0.2015, 0, 0], ["F", "4h", 0.2306, 0, 0.5], ["F", "8n", 0, 0.3167, 0.236]]}}, "values": {"formation_energy_eV_per_atom": -2.533, "energy_above_hull_meV_per_atom": 48, "cohesive_energy_eV_per_atom": 3.66, "band_gap_eV": 2.61, "gap_is_direct": false, "least_direct_gap_eV": 2.84, "density_g_per_cm3": 4.62, "volume_Å3_per_atom": 14.1, "magnetic_order": "none", "formation_energy_with_spin_orbit_eV_per_atom": -2.508, "band_gap_with_spin_orbit_eV": 2.63, "least_direct_gap_with_spin_orbit_eV": 2.86, "dimensions_of_bonding": 3, "is_polar": false, "nearest_neighbours_Å": {"Zn–F": 1.85, "Pb–F": 2.05, "Na–F": 2.23}, "neighbours": {"Na": "6 F (2 at 2.23, 2 at 2.28 and 2 at 2.31 Å) [NaF₆ octahedron, angles 75 to 97°]", "Pb": "6 F (2 at 2.05 and 4 at 2.09 Å) [PbF₆ octahedron, angles 80 to 100°]", "Zn": "6 F (2 at 1.85 and 4 at 2.23 Å, the nearest two 180° apart) [ZnF₆ octahedron, uneven bonds, angles 74 to 106°]", "F1": "1 Pb at 2.05 Å and 2 Na at 2.28 Å", "F2": "1 Zn at 1.85 Å and 2 Na at 2.23 Å", "F3": "1 Pb at 2.09 Å, 1 Zn at 2.23 Å and 1 Na at 2.31 Å"}, "shortest_distances_of_other_pairs_Å": {"Na–Na": 3.13, "Pb–Zn": 3.38, "Na–Zn": 3.78, "Na–Pb": 3.89}, "lowest_mixture_of_other_formulas": [{"formula": "Na2PbF6", "space_group": "P4_2/mnm", "share_of_atoms": 0.75, "formation_energy_eV_per_atom": -2.577, "structure_is_by_analogy": true}, {"formula": "ZnF2", "space_group": "P4_2/mnm", "share_of_atoms": 0.25, "formation_energy_eV_per_atom": -2.591, "structure_is_from": "the Materials Project"}], "energy_above_that_mixture_meV_per_atom": 48}, "notes_on_the_results": {"notes": ["Through its 6 F, Na shares edges with 2 Na, and corners with 4 Pb and 4 Zn. Through its 6 F, Pb shares edges with 2 Zn, and corners with 8 Na. Through its 6 F, Zn shares edges with 2 Pb, and corners with 8 Na.", "No moments survive from a start with parallel spins.", "The band gap is indirect, from the zone-boundary point k = (0.5, 0.5, 0.5) to Γ. The least direct gap lies at Γ. Here k is in the reciprocal axes of the conventional cell."]}, "run_times": {"relaxation_and_ground_state": ["The learned potential PET-MAD, first guess at the structure, which DFT may not use (12 atoms): 10 s on 4 vCPUs (AMD EPYC).", "r²SCAN single point, 3 runs (12 atoms): from 8 s (72 k-points, spin-polarised) to 18 s (216 k-points) on 4 vCPUs, summing to 36 s.", "r²SCAN relaxation (12 atoms, 72 k-points, 5 steps): 19 s on 4 vCPUs (Intel Xeon).", "r²SCAN single point with band energies, 2 runs (12 atoms, 72 k-points): 8 s (bands at 77 k-points) and 15 s (bands at 19 k-points) on 4 vCPUs.", "r²SCAN+SOC single point with band energies (12 atoms, 32 k-points, bands at 12 k-points): 8 s on 16 vCPUs (Intel Xeon).", "Together these used 8.0 vCPU-minutes."]}}